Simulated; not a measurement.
{"formula": "RbBe2VF8", "space_group": "R-3", "property": "Bader charges", "method": {"name": "r²SCAN+U (U = 1 eV on V), with Bader's analysis of the density", "program": "our DFT code", "known_error": "In our tests on over 100 crystals, our DFT code's and VASP's mean charges of an element differed by 0.01 e in the median, and by about 0.3 e at most, in perchlorates, where our DFT code's match a calculation with all the electrons."}, "notes": ["Sites are numbered by element in the order of the structure's list, and are given only where an element's atoms differ by 0.05 e or more.", "A Bader charge is not an oxidation state: in a salt it's usually smaller, and in an alloy it also counts how the atoms share the space.", "Our own script averages the atoms' charges, and gives any maximum of the density on a bond between two like atoms of a non-metal or metalloid to those atoms.", "The remaining notes are on the crystal's structure and ground state.", "In our tests on five chlorides and bromides, the gap in r²SCAN with a U was up to 1.5 eV too narrow. We have tested no fluoride, whose gap may be several eV too narrow.", "r²SCAN+U can choose the wrong magnetic order, or give one to a crystal that really has none."], "caution": "The crystal's structure or ground state is in some doubt; see the notes after the results.", "structure": {"cell": {"a": 4.819, "c": 24.337}, "sites": [["Rb", "3a", 0, 0, 0], ["Be", "6c", 0, 0, 0.2374], ["V", "3b", 0, 0, 0.5], ["F", "6c", 0, 0, 0.2982], ["F", "18f", 0.0136, 0.3807, 0.8804]], "relaxed_in": "r²SCAN+U (U = 1 eV on V)", "starting_structure": "a calculated one from the Alexandria database"}, "values": {"mean_charges_e": {"Rb": 0.93, "Be": 1.78, "V": 2.17, "F": -0.83}, "charges_of_unlike_sites_e": {"F1": -0.89, "F2": -0.81}, "mean_basin_volumes_Å3": {"Rb": 27.2, "Be": 1.3, "V": 7.7, "F": 15.3}}, "ground_state": {"method": "r²SCAN+U", "program": "our DFT code", "energy_above_hull_meV_per_atom": 8, "magnetic_order": "ferromagnetic", "kind_of_order_is_decided_in_this_method": false}, "notes_on_the_results": {"notes": ["The remaining notes are on the crystal's structure and ground state.", "The magnetic order is undecided, since the lowest states are too close to rank with confidence."]}, "run_times": {"this_property": ["Our DFT code, r²SCAN+U single point with Bader charges (12 atoms, 256 k-points, spin-polarised): 18 s on 16 vCPUs (Intel Xeon)."]}}